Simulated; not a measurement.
{"formula": "TcC4H6S4", "space_group": "C2/m", "property": "band gap under pressure", "method": {"name": "r²SCAN+rVV10, from cells of slightly less and more volume with the shape and atoms relaxed, at 0 K", "program": "dft", "known_error": "In our tests of r²SCAN on nine mostly stiff crystals without moments, the gap's dE/d ln V was on average 1.0 eV from the measured one and its dE/dP 7 meV per GPa, though a soft crystal's error per GPa can be many times that."}, "notes": ["Its molecules, chains or layers are only weakly bound to one another, so the modulus, and any slope per GPa, is rough."], "caution": "Some of these results are doubtful; see the notes after them.", "structure": {"cell": {"a": 14.106, "b": 7.622, "c": 8.957, "beta": 126.62}, "sites": [["Tc", "4i", 0.1008, 0, 0.162], ["C", "4i", 0.3213, 0, 0.6089], ["C", "4i", 0.3791, 0, 0.5313], ["C", "8j", 0.123, 0.099, 0.8091], ["H", "4i", 0.3667, 0, 0.7583], ["H", "4i", 0.4749, 0, 0.6139], ["H", "8j", 0.0714, 0.1532, 0.6687], ["H", "8j", 0.2121, 0.1524, 0.8842], ["S", "4i", 0.1702, 0, 0.4691], ["S", "4i", 0.2996, 0, 0.2933], ["S", "8j", 0.0576, 0.1914, 0.9177]], "relaxed_in": "r²SCAN+rVV10", "starting_structure": "a measured one from the Crystallography Open Database"}, "values": {"gap_slope_with_pressure_meV_per_GPa": -51.4, "gap_slope_with_log_volume_eV": 0.68, "least_direct_gap_slope_with_log_volume_eV": 0.33, "hydrostatic_bulk_modulus_GPa": 13.3}, "ground_state": {"method": "r²SCAN+rVV10", "program": "dft", "energy_above_hull_meV_per_atom": 132, "band_gap_eV": 1.72, "magnetic_order": "none"}, "notes_on_the_results": {"notes": ["With 2% less and more volume (steps of 0.02 in ln V), and the shape and atoms relaxed, the pressure changes by +0.29 and −0.24 GPa, which is a bulk modulus of 13.3 GPa. Each 1% of volume changes a by 0.18%, b by 0.57% and c by 0.23%, and the angles too.", "The r²SCAN+rVV10 gap changes by −14 meV when squeezed and by +13 meV when stretched, so dE/d ln V is 0.68 eV and dE/dP is −51.4 meV per GPa.", "The least direct gap changes by −6 meV when squeezed and by +7 meV when stretched, so its dE/d ln V is 0.33 eV and its dE/dP is −24.6 meV per GPa.", "A slope of under 1 eV in the volume is within the method's error, so even its sign is unsure.", "The remaining notes are on the crystal's structure and ground state.", "Its volume ends 8% smaller and its cell's b ends 8% shorter than in the measured structure from which it began. The calculation leaves out thermal and zero-point expansion.", "In our tests on crystals of molecules, so narrow a gap in r²SCAN+rVV10 was typically 25 to 40% narrower than HSE06's."]}, "run_times": {"this_property": ["r²SCAN+rVV10 relaxation in a fixed cell, 9 runs (30 atoms, 120 k-points): from 8 s (1 step) to 49 s (7 steps) on 16 vCPUs, summing to 3.2 min.", "r²SCAN+rVV10 single point with band energies, 3 runs (30 atoms, 3×3×3 k-mesh, bands at 36 k-points): 10 to 11 s each on 16 vCPUs (Intel Xeon), summing to 32 s.", "Together these used 60 vCPU-minutes."]}}